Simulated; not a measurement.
{"formula": "Ba2LaRuO6", "space_group": "R-3", "property": "surface energy and band edges", "of": {"face": "(0 1 -1 2)", "terminations": ["O, with 2 Ba at 0.20 Å beneath it as cut", "2 O, with LaRu at 0.19 Å beneath it as cut"]}, "method": {"name": "r²SCAN on a slab, with HSE06 for the band edges that are marked so", "program": "dft", "known_error": "We haven't tested such a face's values against measurement."}, "notes": ["The slab was started in the crystal's magnetic order, and no other was tried at the face.", "The moments are sizes, for each element's outermost atoms, however deep those lie. Each is within a sphere whose radius is about 0.4 of its atom's shortest bond, so a change in that bond at the face changes the value by that alone.", "The cut breaks 21.8 Ba–O (2.78 to 3.32 Å), 2.7 La–O (2.36 Å) and 2.7 Ru–O (1.96 Å) bonds per nm², for the two new faces together.", "The slab's two sides differ, so its energy and stress are their means, and any pair of numbers is in the order of the terminations.", "The slab's atoms weren't shaken in DFT, so any distortion that orders the orbitals at the face may have been missed. In our tests with a U on six faces whose ions have a choice of orbitals, shaking lowered two surface energies, by 12 and 23%.", "The slab is bare and stoichiometric. A learned potential (PET-OMat) chose its cut and starting positions, from which r²SCAN relaxed it, with its middle held. A reconstruction may have been missed.", "The remaining notes are on the crystal's structure and ground state.", "A measured crystal that otherwise matches it is reported with a distortion to a lower symmetry, which the calculated one lacks.", "r²SCAN can choose the wrong magnetic order, or give one to a crystal that really has none."], "caution": "The crystal's structure or ground state is in some doubt; see the notes after the results.", "structure": {"cell": {"a": 6.085, "c": 14.678}, "sites": [["Ba", "6c", 0, 0, 0.2519], ["La", "3a", 0, 0, 0], ["Ru", "3b", 0, 0, 0.5], ["O", "18f", 0.0334, 0.4721, 0.2434]], "relaxed_in": "r²SCAN", "starting_structure": "a calculated one from the Materials Project", "slab": {"atoms": 60, "thickness_A": 25.7, "surface_cell": {"a": 6.02, "b": 6.09, "gamma": 90.0}}}, "values": {"mean_surface_energy_J_per_m2": 0.92, "ionisation_energy_eV": null, "electron_affinity_eV": null, "mean_tensile_surface_stress_averaged_over_directions_N_per_m": 1.1, "outer_atoms_move_out_from_slab_middle_A": [{"O": -0.07}, {"O": -0.25}], "moment_within_spheres_of_topmost_atoms_μB": [{"Ru": 1.58}, {"Ru": 1.37}], "their_moment_within_spheres_in_the_crystal_μB": [{"Ru": 1.61}, {"Ru": 1.61}]}, "ground_state": {"method": "r²SCAN", "program": "dft", "energy_above_hull_meV_per_atom": 0, "magnetic_order": "antiferromagnetic"}, "notes_on_the_results": {"notes": ["Once relaxed, the slab seems to have an electric field inside, which tilts its levels from one face to the other. So its levels are unreliable, and aren't given as values.", "The remaining notes are on the crystal's structure and ground state.", "Without a U, the gap in r²SCAN of a compound with moments on an open d shell can be several times too narrow.", "The ground state leaves out spin–orbit coupling, which is strong on Ru, and can change or remove the moments, and with them the order and any gap."]}, "run_times": {"this_property": ["The learned potential PET-OMat, first guess at the structure, which DFT may not use (20 atoms): 10 s on 4 vCPUs (AMD EPYC).", "The learned potential PET-OMat, screening and relaxations of candidate slabs, 4 runs: from 2.0 min (at most 96 atoms, 1 face) to 5.7 min (at most 200 atoms, 3 faces) on 16 vCPUs (AMD EPYC), summing to 16 min.", "r²SCAN single point, 12 runs (spin-polarised): from 13 s (20 atoms, 48 k-points) to 5.2 min (60 atoms, 25 k-points, cell with vacuum) on 16 vCPUs (Intel Xeon), summing to 18 min.", "r²SCAN relaxation in a fixed cell, 5 runs (spin-polarised, cell with vacuum): from 73 s (40 atoms, 6 k-points, 8 steps) to 5.3 min (60 atoms, 16 k-points, 8 steps) on 16 vCPUs (Intel Xeon), summing to 14 min.", "r²SCAN single point with band energies, 3 runs (spin-polarised): from 9 s (20 atoms, 24 k-points, bands at 1 k-point) to 6.9 min (60 atoms, 25 k-points, bands at 20 k-points, cell with vacuum) on 16 vCPUs (Intel Xeon), summing to 12 min.", "HSE06 single point with band energies (20 atoms, 24 k-points, bands at 4 k-points, spin-polarised): 50 s on 16 vCPUs (AMD EPYC).", "HSE06 single point, 2 runs (40 atoms, spin-polarised, cell with vacuum): 2.5 min (4 k-points) and 4.2 min (9 k-points) on 16 vCPUs (Intel Xeon).", "Together these used 18 vCPU-hours.", "These runs were for 3 cuts of its faces together."]}}